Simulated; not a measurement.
{"material": "amorphous Al₀.₈Sm₀.₂O₁.₀₉N₀.₂₇ on GaN", "family": "amorphous insulators on GaN and silicon carbide", "design": {"channel": "GaN", "host": "Al", "guest": "Sm", "share": 0.2, "nitrogen": 0.2}, "what": "one periodic stack of amorphous Al₀.₈Sm₀.₂O₁.₀₉N₀.₂₇ and GaN(0001), with two interfaces", "formula": "Al44Ga120Sm11H18N137O66", "method": "Quenched from the melt with the learned potential PET-MAD, and partly relaxed in r²SCAN (our DFT code) with the channel's inner planes held. The barriers use this stack's line-up, HSE06 edges for the channel, and dielectric-dependent PBE0 edges for the vibrating glass. The channel is two mirrored halves, whose backs are capped with hydrogen and face each other across a gap.", "check_against_measurements": {"summary": "Barriers for holes were compared with 18 photoemission values from three groups, mostly of simple oxides on GaN. A change of insulator within one group's values was 0.63 eV off, against 1.03 eV for predicting no change, but among the metal oxides alone it was hardly better than predicting no change. Barriers for electrons failed the same check (1.6 eV off, no better than no change), and oxynitrides, the interface's own dipole and the other properties are unchecked.", "properties": {"barrier for holes": {"bar": "missed, with an error in a change of 0.63 eV, where 0.5 was allowed and predicting no change gives 1.03", "least_change_taken_as_resolved": "0.65 eV"}}, "failed": {"barrier for electrons": "an error in a change of 1.63 eV, against a bar of 0.50 and 1.60 for predicting no change"}}, "known_limit": "Against 12 measured cases on GaN and SiC, ten of this method's conduction edges were within about 0.8 eV, as often high as low. MgO's was about 3 eV too low, and that of an oxide of Al and Ti 1.5 eV too high. So a change in the barrier for electrons between insulators was no better than predicting none. Where our DFT code holds a lanthanide's 4f shell in the core, it uses pslibrary's PAW files with an added f projector. That projector was set by agreement with VASP, so a repeat in VASP isn't wholly independent.", "caveats": ["The learned potential treated Sm as Y. DFT has Sm with its 4f shell in the core, so the edges leave out any 4f levels.", "By our own rule, a cell is partly crystallised if its cations' strongest Bragg peak is over half a perfect crystal's. Glassy ones have 0.15 to 0.4 of it, and some lie between.", "The hybrid's gaps of these glasses can miss those of real films by about 2 eV either way. Silica's is 9.9 eV against a measured 8.9 (Afanas'ev and Stesmans, 2000), and MgO's barriers on GaN are 2.3 eV for holes and 0.1 for electrons, against a measured 1.2 and 2.8 (Supardan and colleagues, 2019)."], "against_photoemission": "This very pair wasn't compared. In the check's Al₂O₃ on GaN, the insulator's conduction edge over the channel's valence edge is 0.13 eV above the median of 3 series of measurements (whose values span 0.8 eV), and the barrier for holes is within 0.1 eV of the median of 2 series of measurements (whose values span 0.8 eV). Nitrogen moves the valence edge, and this design may miss by another amount.", "quench_ps": 13.8, "partly_crystallised": false, "strongest_bragg_peak_of_the_cations": 0.151, "barriers_ev": {"electrons": 2.378, "holes": -0.154}, "r2scan_gap_at_one_k_point_ev": 0.413, "largest_force_left_ev_angstrom": 0.072, "structure_from_learned_potential": {"lattice_angstrom": [[9.567, 5.524, 0.0], [-9.567, 5.524, 0.0], [0.0, 0.0, 47.606]], "sites_fractional": [["Ga", 0.0025, 0.4994, 0.5874], ["Ga", 0.1625, 0.832, 0.5919], ["Ga", 0.995, 0.9981, 0.5872], ["Ga", 0.1633, 0.3275, 0.5902], ["Ga", 0.3236, 0.6538, 0.5915], ["Ga", 0.3384, 0.1677, 0.588], ["Ga", 0.4946, 0.4981, 0.5877], ["Ga", 0.6564, 0.8296, 0.5896], ["Ga", 0.4924, 0.9921, 0.5871], ["Ga", 0.6722, 0.3391, 0.5889], ["Ga", 0.8327, 0.6703, 0.5883], ["Ga", 0.8278, 0.1642, 0.5908], ["N", 0.1666, 0.6693, 0.5762], ["N", 0.3291, 0.997, 0.5757], ["N", 0.168, 0.1639, 0.5762], ["N", 0.3263, 0.4927, 0.5753], ["N", 0.4892, 0.8246, 0.5753], ["N", 0.5038, 0.3347, 0.5752], ["N", 0.6637, 0.6664, 0.5765], ["N", 0.8261, 0.996, 0.5756], ["N", 0.6615, 0.1656, 0.577], ["N", 0.8352, 0.5033, 0.5755], ["N", 0.999, 0.8335, 0.5754], ["N", 0.9969, 0.3285, 0.5761], ["Ga", 0.1679, 0.6682, 0.5353], ["Ga", 0.332, 0.9988, 0.5347], ["Ga", 0.1671, 0.1668, 0.5348], ["Ga", 0.3319, 0.4995, 0.5347], ["Ga", 0.4982, 0.8313, 0.5346], ["Ga", 0.5009, 0.3335, 0.5344], ["Ga", 0.6666, 0.6672, 0.5349], ["Ga", 0.8319, 0.9994, 0.5348], ["Ga", 0.6665, 0.1668, 0.5351], ["Ga", 0.8336, 0.5005, 0.5344], ["Ga", 0.0009, 0.8334, 0.5346], ["Ga", 0.9997, 0.3322, 0.535], ["N", 0.0, 0.5, 0.5214], ["N", 0.1667, 0.8333, 0.5214], ["N", 0.0, 0.0, 0.5214], ["N", 0.1667, 0.3333, 0.5214], ["N", 0.3333, 0.6667, 0.5214], ["N", 0.3333, 0.1667, 0.5214], ["N", 0.5, 0.5, 0.5214], ["N", 0.6667, 0.8333, 0.5214], ["N", 0.5, 0.0, 0.5214], ["N", 0.6667, 0.3333, 0.5214], ["N", 0.8333, 0.6667, 0.5214], ["N", 0.8333, 0.1667, 0.5214], ["Ga", 0.0, 0.5, 0.4803], ["Ga", 0.1667, 0.8333, 0.4803], ["Ga", 0.0, 0.0, 0.4803], ["Ga", 0.1667, 0.3333, 0.4803], ["Ga", 0.3333, 0.6667, 0.4803], ["Ga", 0.3333, 0.1667, 0.4803], ["Ga", 0.5, 0.5, 0.4803], ["Ga", 0.6667, 0.8333, 0.4803], ["Ga", 0.5, 0.0, 0.4803], ["Ga", 0.6667, 0.3333, 0.4803], ["Ga", 0.8333, 0.6667, 0.4803], ["Ga", 0.8333, 0.1667, 0.4803], ["N", 0.1667, 0.6667, 0.4668], ["N", 0.3333, 1.0, 0.4668], ["N", 0.1667, 0.1667, 0.4668], ["N", 0.3333, 0.5, 0.4668], ["N", 0.5, 0.8333, 0.4668], ["N", 0.5, 0.3333, 0.4668], ["N", 0.6667, 0.6667, 0.4668], ["N", 0.8333, 1.0, 0.4668], ["N", 0.6667, 0.1667, 0.4668], ["N", 0.8333, 0.5, 0.4668], ["N", 0.0, 0.8333, 0.4668], ["N", 1.0, 0.3333, 0.4668], ["Ga", 0.1667, 0.6667, 0.4257], ["Ga", 0.3333, 1.0, 0.4257], ["Ga", 0.1667, 0.1667, 0.4257], ["Ga", 0.3333, 0.5, 0.4257], ["Ga", 0.5, 0.8333, 0.4257], ["Ga", 0.5, 0.3333, 0.4257], ["Ga", 0.6667, 0.6667, 0.4257], ["Ga", 0.8333, 1.0, 0.4257], ["Ga", 0.6667, 0.1667, 0.4257], ["Ga", 0.8333, 0.5, 0.4257], ["Ga", 0.0, 0.8333, 0.4257], ["Ga", 1.0, 0.3333, 0.4257], ["N", 0.0, 0.5, 0.4123], ["N", 0.1667, 0.8333, 0.4123], ["N", 0.0, 0.0, 0.4123], ["N", 0.1667, 0.3333, 0.4123], ["N", 0.3333, 0.6667, 0.4123], ["N", 0.3333, 0.1667, 0.4123], ["N", 0.5, 0.5, 0.4123], ["N", 0.6667, 0.8333, 0.4123], ["N", 0.5, 0.0, 0.4123], ["N", 0.6667, 0.3333, 0.4123], ["N", 0.8333, 0.6667, 0.4123], ["N", 0.8333, 0.1667, 0.4123], ["Ga", 0.0, 0.5, 0.3711], ["Ga", 0.1667, 0.8333, 0.3711], ["Ga", 0.0, 0.0, 0.3711], ["Ga", 0.1667, 0.3333, 0.3711], ["Ga", 0.3333, 0.6667, 0.3711], ["Ga", 0.3333, 0.1667, 0.3711], ["Ga", 0.5, 0.5, 0.3711], ["Ga", 0.6667, 0.8333, 0.3711], ["Ga", 0.5, 0.0, 0.3711], ["Ga", 0.6667, 0.3333, 0.3711], ["Ga", 0.8333, 0.6667, 0.3711], ["Ga", 0.8333, 0.1667, 0.3711], ["N", 0.1667, 0.6667, 0.3577], ["N", 0.3333, 1.0, 0.3577], ["N", 0.1667, 0.1667, 0.3577], ["N", 0.3333, 0.5, 0.3577], ["N", 0.5, 0.8333, 0.3577], ["N", 0.5, 0.3333, 0.3577], ["N", 0.6667, 0.6667, 0.3577], ["N", 0.8333, 1.0, 0.3577], ["N", 0.6667, 0.1667, 0.3577], ["N", 0.8333, 0.5, 0.3577], ["N", 0.0, 0.8333, 0.3577], ["N", 1.0, 0.3333, 0.3577], ["H", 0.3333, 1.0, 0.3363], ["H", 0.1667, 0.1667, 0.3363], ["H", 0.3333, 0.5, 0.3363], ["H", 0.5, 0.8333, 0.3363], ["H", 0.6667, 0.6667, 0.3363], ["H", 0.6667, 0.1667, 0.3363], ["H", 0.8333, 0.5, 0.3363], ["H", 0.0, 0.8333, 0.3363], ["H", 1.0, 0.3333, 0.3363], ["Ga", 0.0068, 0.5002, 0.0002], ["Ga", 0.165, 0.8364, 0.9959], ["Ga", 0.0128, 0.008, 0.9988], ["Ga", 0.1713, 0.3446, 0.0019], ["Ga", 0.3414, 0.6822, 0.9996], ["Ga", 0.3369, 0.174, 0.0009], ["Ga", 0.5046, 0.5032, 0.0075], ["Ga", 0.6796, 0.8437, 0.9974], ["Ga", 0.5013, 0.01, 0.9996], ["Ga", 0.6756, 0.3403, 0.0017], ["Ga", 0.8419, 0.6707, 0.0025], ["Ga", 0.834, 0.1652, 0.0023], ["N", 0.1716, 0.6734, 0.0129], ["N", 0.3303, 0.0016, 0.0126], ["N", 0.1739, 0.1789, 0.0139], ["N", 0.3412, 0.513, 0.0132], ["N", 0.5116, 0.845, 0.0114], ["N", 0.5075, 0.3389, 0.0154], ["N", 0.6718, 0.6725, 0.0126], ["N", 0.8425, 0.0017, 0.0136], ["N", 0.6676, 0.1699, 0.014], ["N", 0.8412, 0.5037, 0.0144], ["N", 0.0062, 0.8391, 0.0136], ["N", 0.0018, 0.3343, 0.015], ["Ga", 0.1668, 0.6683, 0.054], ["Ga", 0.3318, 0.9989, 0.0539], ["Ga", 0.1669, 0.1675, 0.0547], ["Ga", 0.3325, 0.5016, 0.0555], ["Ga", 0.5022, 0.8354, 0.0538], ["Ga", 0.5006, 0.3321, 0.0561], ["Ga", 0.6693, 0.6697, 0.0552], ["Ga", 0.8352, 0.9999, 0.0544], ["Ga", 0.6663, 0.1664, 0.055], ["Ga", 0.8348, 0.5001, 0.0551], ["Ga", 0.0027, 0.8354, 0.0544], ["Ga", 0.9997, 0.3336, 0.0553], ["N", 0.0, 0.5, 0.068], ["N", 0.1667, 0.8333, 0.068], ["N", 0.0, 0.0, 0.068], ["N", 0.1667, 0.3333, 0.068], ["N", 0.3333, 0.6667, 0.068], ["N", 0.3333, 0.1667, 0.068], ["N", 0.5, 0.5, 0.068], ["N", 0.6667, 0.8333, 0.068], ["N", 0.5, 0.0, 0.068], ["N", 0.6667, 0.3333, 0.068], ["N", 0.8333, 0.6667, 0.068], ["N", 0.8333, 0.1667, 0.068], ["Ga", 0.0, 0.5, 0.1091], ["Ga", 0.1667, 0.8333, 0.1091], ["Ga", 0.0, 0.0, 0.1091], ["Ga", 0.1667, 0.3333, 0.1091], ["Ga", 0.3333, 0.6667, 0.1091], ["Ga", 0.3333, 0.1667, 0.1091], ["Ga", 0.5, 0.5, 0.1091], ["Ga", 0.6667, 0.8333, 0.1091], ["Ga", 0.5, 0.0, 0.1091], ["Ga", 0.6667, 0.3333, 0.1091], ["Ga", 0.8333, 0.6667, 0.1091], ["Ga", 0.8333, 0.1667, 0.1091], ["N", 0.1667, 0.6667, 0.1226], ["N", 0.3333, 1.0, 0.1226], ["N", 0.1667, 0.1667, 0.1226], ["N", 0.3333, 0.5, 0.1226], ["N", 0.5, 0.8333, 0.1226], ["N", 0.5, 0.3333, 0.1226], ["N", 0.6667, 0.6667, 0.1226], ["N", 0.8333, 1.0, 0.1226], ["N", 0.6667, 0.1667, 0.1226], ["N", 0.8333, 0.5, 0.1226], ["N", 0.0, 0.8333, 0.1226], ["N", 1.0, 0.3333, 0.1226], ["Ga", 0.1667, 0.6667, 0.1637], ["Ga", 0.3333, 1.0, 0.1637], ["Ga", 0.1667, 0.1667, 0.1637], ["Ga", 0.3333, 0.5, 0.1637], ["Ga", 0.5, 0.8333, 0.1637], ["Ga", 0.5, 0.3333, 0.1637], ["Ga", 0.6667, 0.6667, 0.1637], ["Ga", 0.8333, 1.0, 0.1637], ["Ga", 0.6667, 0.1667, 0.1637], ["Ga", 0.8333, 0.5, 0.1637], ["Ga", 0.0, 0.8333, 0.1637], ["Ga", 1.0, 0.3333, 0.1637], ["N", 0.0, 0.5, 0.1771], ["N", 0.1667, 0.8333, 0.1771], ["N", 0.0, 0.0, 0.1771], ["N", 0.1667, 0.3333, 0.1771], ["N", 0.3333, 0.6667, 0.1771], ["N", 0.3333, 0.1667, 0.1771], ["N", 0.5, 0.5, 0.1771], ["N", 0.6667, 0.8333, 0.1771], ["N", 0.5, 0.0, 0.1771], ["N", 0.6667, 0.3333, 0.1771], ["N", 0.8333, 0.6667, 0.1771], ["N", 0.8333, 0.1667, 0.1771], ["Ga", 0.0, 0.5, 0.2182], ["Ga", 0.1667, 0.8333, 0.2182], ["Ga", 0.0, 0.0, 0.2182], ["Ga", 0.1667, 0.3333, 0.2182], ["Ga", 0.3333, 0.6667, 0.2182], ["Ga", 0.3333, 0.1667, 0.2182], ["Ga", 0.5, 0.5, 0.2182], ["Ga", 0.6667, 0.8333, 0.2182], ["Ga", 0.5, 0.0, 0.2182], ["Ga", 0.6667, 0.3333, 0.2182], ["Ga", 0.8333, 0.6667, 0.2182], ["Ga", 0.8333, 0.1667, 0.2182], ["N", 0.1667, 0.6667, 0.2317], ["N", 0.3333, 1.0, 0.2317], ["N", 0.1667, 0.1667, 0.2317], ["N", 0.3333, 0.5, 0.2317], ["N", 0.5, 0.8333, 0.2317], ["N", 0.5, 0.3333, 0.2317], ["N", 0.6667, 0.6667, 0.2317], ["N", 0.8333, 1.0, 0.2317], ["N", 0.6667, 0.1667, 0.2317], ["N", 0.8333, 0.5, 0.2317], ["N", 0.0, 0.8333, 0.2317], ["N", 1.0, 0.3333, 0.2317], ["H", 0.3333, 1.0, 0.2531], ["H", 0.1667, 0.1667, 0.2531], ["H", 0.3333, 0.5, 0.2531], ["H", 0.5, 0.8333, 0.2531], ["H", 0.6667, 0.6667, 0.2531], ["H", 0.6667, 0.1667, 0.2531], ["H", 0.8333, 0.5, 0.2531], ["H", 0.0, 0.8333, 0.2531], ["H", 1.0, 0.3333, 0.2531], ["Al", 0.9099, 0.568, 0.8204], ["Al", 0.9075, 0.1402, 0.7516], ["O", 0.726, 0.8522, 0.9594], ["Al", 0.2778, 0.9709, 0.8919], ["Al", 0.9291, 0.8845, 0.7586], ["O", 0.4395, 0.3073, 0.8506], ["O", 0.4131, 0.8777, 0.721], ["O", 0.5949, 0.1208, 0.8652], ["O", 0.7459, 0.118, 0.7388], ["Al", 0.0749, 0.8532, 0.8577], ["N", 0.7501, 0.0224, 0.9017], ["Sm", 0.4279, 0.2145, 0.7063], ["O", 0.8373, 0.1562, 0.9643], ["N", 0.8523, 0.0037, 0.789], ["O", 0.9473, 0.8948, 0.8418], ["Al", 0.4555, 0.2543, 0.7708], ["Al", 0.7719, 0.7426, 0.839], ["O", 0.9307, 0.2668, 0.7793], ["Al", 0.7695, 0.7355, 0.9413], ["Al", 0.1795, 0.3571, 0.8386], ["Al", 0.0051, 0.2982, 0.6951], ["O", 0.7738, 0.4526, 0.7268], ["O", 0.6824, 0.609, 0.8641], ["O", 0.9911, 0.7743, 0.7444], ["O", 0.5616, 0.3023, 0.9159], ["O", 0.4955, 0.8462, 0.8645], ["O", 0.6067, 0.8281, 0.6273], ["N", 0.3581, 0.513, 0.854], ["O", 0.3597, 0.7519, 0.8199], ["Sm", 0.3032, 0.6428, 0.721], ["Al", 0.3379, 0.0081, 0.6408], ["O", 0.4004, 0.1783, 0.6267], ["O", 0.2043, 0.1718, 0.7012], ["Al", 0.0536, 0.4476, 0.7859], ["Sm", 0.9922, 0.5418, 0.8821], ["Sm", 0.534, 0.0075, 0.7589], ["N", 0.5452, 0.2044, 0.7453], ["Al", 0.7047, 0.4505, 0.9332], ["Al", 0.0268, 0.0434, 0.6985], ["O", 0.7908, 0.6286, 0.8136], ["Al", 0.8111, 0.1355, 0.805], ["O", 0.6967, 0.3964, 0.6295], ["O", 0.3795, 0.2263, 0.9643], ["O", 0.5644, 0.4234, 0.7836], ["Al", 0.3396, 0.8625, 0.943], ["O", 0.3325, 0.267, 0.7487], ["O", 0.9971, 0.5094, 0.626], ["N", 0.1656, 0.8699, 0.6313], ["Al", 0.4273, 0.7804, 0.6469], ["N", 0.976, 0.6057, 0.6732], ["O", 0.7525, 0.7533, 0.7641], ["Al", 0.9246, 0.5104, 0.7061], ["N", 0.3008, 0.6159, 0.6309], ["O", 0.1156, 0.438, 0.8182], ["O", 0.8239, 0.4214, 0.8424], ["O", 0.667, 0.3354, 0.963], ["Al", 0.2363, 0.3084, 0.7263], ["O", 0.3456, 0.0077, 0.6784], ["O", 0.2182, 0.564, 0.7662], ["Al", 0.6592, 0.997, 0.641], ["O", 0.9767, 0.9919, 0.6271], ["Sm", 0.4538, 0.9791, 0.8321], ["N", 0.0168, 0.4893, 0.9603], ["Al", 0.0852, 0.6947, 0.7595], ["Al", 0.9904, 0.6321, 0.9471], ["Al", 0.3337, 0.7207, 0.7846], ["O", 0.6434, 0.5709, 0.9295], ["O", 0.4697, 0.0251, 0.9604], ["O", 0.1562, 0.1835, 0.8263], ["Al", 0.2002, 0.5494, 0.9441], ["O", 0.8656, 0.3153, 0.8884], ["Al", 0.247, 0.4691, 0.8877], ["N", 0.371, 0.1231, 0.8002], ["O", 0.5614, 0.9076, 0.6716], ["N", 0.2595, 0.8334, 0.7726], ["O", 0.8638, 0.6898, 0.6281], ["O", 0.1245, 0.4408, 0.6753], ["Sm", 0.7673, 0.5609, 0.7649], ["O", 0.0659, 0.9555, 0.7864], ["Al", 0.7667, 0.2563, 0.8569], ["O", 0.6286, 0.0649, 0.8015], ["O", 0.6004, 0.1651, 0.6938], ["Sm", 0.1402, 0.8064, 0.693], ["Al", 0.308, 0.1574, 0.8342], ["Al", 0.7114, 0.2548, 0.7234], ["Al", 0.4886, 0.9854, 0.6922], ["Al", 0.4561, 0.7032, 0.8425], ["O", 0.0613, 0.2776, 0.7297], ["N", 0.176, 0.5618, 0.9073], ["O", 0.4714, 0.9652, 0.6286], ["O", 0.333, 0.4708, 0.7089], ["O", 0.4732, 0.464, 0.6255], ["N", 0.2606, 0.9948, 0.8542], ["Al", 0.8431, 0.0142, 0.9328], ["Al", 0.083, 0.9202, 0.9326], ["O", 0.2422, 0.0647, 0.9174], ["O", 0.078, 0.0272, 0.9629], ["N", 0.0033, 0.1911, 0.9237], ["N", 0.1511, 0.8121, 0.9537], ["O", 0.0279, 0.6875, 0.8453], ["Al", 0.525, 0.3507, 0.64], ["Al", 0.135, 0.5796, 0.6532], ["O", 0.8759, 0.3329, 0.7031], ["O", 0.8579, 0.6667, 0.9637], ["O", 0.0954, 0.8268, 0.8952], ["O", 0.0116, 0.9012, 0.6789], ["Al", 0.5031, 0.1968, 0.9468], ["Al", 0.5819, 0.9828, 0.8882], ["Al", 0.8678, 0.5393, 0.6415], ["O", 0.1013, 0.3098, 0.8723], ["O", 0.9689, 0.1397, 0.678], ["Al", 0.0004, 0.0251, 0.8131], ["O", 0.1415, 0.2842, 0.629], ["O", 0.3388, 0.7086, 0.9596], ["O", 0.405, 0.9368, 0.9087], ["Al", 0.9259, 0.1933, 0.8891], ["O", 0.3373, 0.4206, 0.9118], ["O", 0.4746, 0.3621, 0.6736], ["Al", 0.976, 0.1445, 0.6403], ["Al", 0.6686, 0.8183, 0.787], ["Sm", 0.2173, 0.233, 0.9358], ["O", 0.9485, 0.0101, 0.733], ["Sm", 0.5157, 0.4471, 0.8887], ["Al", 0.231, 0.9697, 0.7846], ["Sm", 0.5468, 0.4938, 0.8241], ["O", 0.8745, 0.5475, 0.9188], ["O", 0.1755, 0.3846, 0.963], ["O", 0.9058, 0.8789, 0.9237], ["O", 0.2799, 0.7263, 0.6753], ["Al", 0.9994, 0.8571, 0.6421], ["Sm", 0.3139, 0.4304, 0.6585], ["N", 0.966, 0.556, 0.7843], ["N", 0.6174, 0.7361, 0.8219], ["Al", 0.9782, 0.3032, 0.9484], ["N", 0.8179, 0.1431, 0.63], ["O", 0.8505, 0.173, 0.8405], ["O", 0.5072, 0.7885, 0.77], ["O", 0.0907, 0.624, 0.7246]]}, "structure_after_r2scan": {"lattice_angstrom": [[9.567, 5.524, 0.0], [-9.567, 5.524, 0.0], [0.0, 0.0, 47.606]], "sites_fractional": [["Ga", 0.0026, 0.4988, 0.5875], ["Ga", 0.1621, 0.8325, 0.5912], ["Ga", 0.9945, 0.9966, 0.5875], ["Ga", 0.1615, 0.3256, 0.5903], ["Ga", 0.3224, 0.6533, 0.5917], ["Ga", 0.3384, 0.1676, 0.5879], ["Ga", 0.4939, 0.4976, 0.5876], ["Ga", 0.6561, 0.8288, 0.5901], ["Ga", 0.4924, 0.9915, 0.5871], ["Ga", 0.6722, 0.3385, 0.5888], ["Ga", 0.8326, 0.6691, 0.5885], ["Ga", 0.8263, 0.1628, 0.5904], ["N", 0.166, 0.6687, 0.5759], ["N", 0.3301, 0.9976, 0.5753], ["N", 0.1675, 0.1625, 0.5761], ["N", 0.325, 0.4914, 0.5753], ["N", 0.4896, 0.8242, 0.5753], ["N", 0.5039, 0.3342, 0.575], ["N", 0.6636, 0.6659, 0.5766], ["N", 0.8258, 0.9946, 0.5754], ["N", 0.6607, 0.1653, 0.5766], ["N", 0.8352, 0.5027, 0.5753], ["N", 0.9976, 0.8325, 0.575], ["N", 0.9964, 0.3277, 0.576], ["Ga", 0.1679, 0.6681, 0.5353], ["Ga", 0.3323, 0.9991, 0.5347], ["Ga", 0.167, 0.1667, 0.535], ["Ga", 0.3315, 0.4992, 0.5349], ["Ga", 0.4982, 0.8312, 0.5349], ["Ga", 0.5008, 0.3335, 0.5344], ["Ga", 0.6667, 0.6674, 0.5351], ["Ga", 0.8317, 0.9991, 0.5349], ["Ga", 0.6663, 0.1667, 0.5351], ["Ga", 0.8339, 0.5007, 0.5345], ["Ga", 0.0005, 0.8333, 0.5346], ["Ga", 0.9998, 0.3322, 0.5351], ["N", 0.0, 0.5, 0.5214], ["N", 0.1667, 0.8333, 0.5214], ["N", 0.0, 0.0, 0.5214], ["N", 0.1667, 0.3333, 0.5214], ["N", 0.3333, 0.6667, 0.5214], ["N", 0.3333, 0.1667, 0.5214], ["N", 0.5, 0.5, 0.5214], ["N", 0.6667, 0.8333, 0.5214], ["N", 0.5, 0.0, 0.5214], ["N", 0.6667, 0.3333, 0.5214], ["N", 0.8333, 0.6667, 0.5214], ["N", 0.8333, 0.1667, 0.5214], ["Ga", 0.0, 0.5, 0.4803], ["Ga", 0.1667, 0.8333, 0.4803], ["Ga", 0.0, 0.0, 0.4803], ["Ga", 0.1667, 0.3333, 0.4803], ["Ga", 0.3333, 0.6667, 0.4803], ["Ga", 0.3333, 0.1667, 0.4803], ["Ga", 0.5, 0.5, 0.4803], ["Ga", 0.6667, 0.8333, 0.4803], ["Ga", 0.5, 0.0, 0.4803], ["Ga", 0.6667, 0.3333, 0.4803], ["Ga", 0.8333, 0.6667, 0.4803], ["Ga", 0.8333, 0.1667, 0.4803], ["N", 0.1667, 0.6667, 0.4668], ["N", 0.3333, 1.0, 0.4668], ["N", 0.1667, 0.1667, 0.4668], ["N", 0.3333, 0.5, 0.4668], ["N", 0.5, 0.8333, 0.4668], ["N", 0.5, 0.3333, 0.4668], ["N", 0.6667, 0.6667, 0.4668], ["N", 0.8333, 1.0, 0.4668], ["N", 0.6667, 0.1667, 0.4668], ["N", 0.8333, 0.5, 0.4668], ["N", 0.0, 0.8333, 0.4668], ["N", 1.0, 0.3333, 0.4668], ["Ga", 0.1667, 0.6667, 0.4257], ["Ga", 0.3333, 1.0, 0.4257], ["Ga", 0.1667, 0.1667, 0.4257], ["Ga", 0.3333, 0.5, 0.4257], ["Ga", 0.5, 0.8333, 0.4257], ["Ga", 0.5, 0.3333, 0.4257], ["Ga", 0.6667, 0.6667, 0.4257], ["Ga", 0.8333, 1.0, 0.4257], ["Ga", 0.6667, 0.1667, 0.4257], ["Ga", 0.8333, 0.5, 0.4257], ["Ga", 0.0, 0.8333, 0.4257], ["Ga", 1.0, 0.3333, 0.4257], ["N", 0.0, 0.5, 0.4123], ["N", 0.1667, 0.8333, 0.4123], ["N", 0.0, 0.0, 0.4123], ["N", 0.1667, 0.3333, 0.4123], ["N", 0.3333, 0.6667, 0.4123], ["N", 0.3333, 0.1667, 0.4123], ["N", 0.5, 0.5, 0.4123], ["N", 0.6667, 0.8333, 0.4123], ["N", 0.5, 0.0, 0.4123], ["N", 0.6667, 0.3333, 0.4123], ["N", 0.8333, 0.6667, 0.4123], ["N", 0.8333, 0.1667, 0.4123], ["Ga", 0.0, 0.5, 0.3711], ["Ga", 0.1667, 0.8333, 0.3711], ["Ga", 0.0, 0.0, 0.3711], ["Ga", 0.1667, 0.3333, 0.3711], ["Ga", 0.3333, 0.6667, 0.3711], ["Ga", 0.3333, 0.1667, 0.3711], ["Ga", 0.5, 0.5, 0.3711], ["Ga", 0.6667, 0.8333, 0.3711], ["Ga", 0.5, 0.0, 0.3711], ["Ga", 0.6667, 0.3333, 0.3711], ["Ga", 0.8333, 0.6667, 0.3711], ["Ga", 0.8333, 0.1667, 0.3711], ["N", 0.1667, 0.6667, 0.3577], ["N", 0.3333, 1.0, 0.3577], ["N", 0.1667, 0.1667, 0.3577], ["N", 0.3333, 0.5, 0.3577], ["N", 0.5, 0.8333, 0.3577], ["N", 0.5, 0.3333, 0.3577], ["N", 0.6667, 0.6667, 0.3577], ["N", 0.8333, 1.0, 0.3577], ["N", 0.6667, 0.1667, 0.3577], ["N", 0.8333, 0.5, 0.3577], ["N", 0.0, 0.8333, 0.3577], ["N", 1.0, 0.3333, 0.3577], ["H", 0.3333, 1.0, 0.3363], ["H", 0.1667, 0.1667, 0.3363], ["H", 0.3333, 0.5, 0.3363], ["H", 0.5, 0.8333, 0.3363], ["H", 0.6667, 0.6667, 0.3363], ["H", 0.6667, 0.1667, 0.3363], ["H", 0.8333, 0.5, 0.3363], ["H", 0.0, 0.8333, 0.3363], ["H", 1.0, 0.3333, 0.3363], ["Ga", 0.0044, 0.4962, 0.9997], ["Ga", 0.1614, 0.8315, 0.9959], ["Ga", 0.0092, 0.0052, 1.0], ["Ga", 0.1684, 0.3402, 0.0013], ["Ga", 0.3383, 0.6782, 0.9993], ["Ga", 0.3335, 0.1689, 0.0004], ["Ga", 0.5027, 0.5007, 0.0065], ["Ga", 0.6774, 0.8406, 0.9975], ["Ga", 0.4991, 0.0056, 0.9994], ["Ga", 0.6729, 0.3366, 0.0017], ["Ga", 0.8404, 0.6675, 0.0024], ["Ga", 0.8311, 0.1635, 0.0026], ["N", 0.1694, 0.6701, 0.013], ["N", 0.3283, 0.9978, 0.0127], ["N", 0.1729, 0.1767, 0.0142], ["N", 0.3389, 0.5097, 0.013], ["N", 0.5089, 0.841, 0.0115], ["N", 0.5043, 0.3359, 0.0149], ["N", 0.6704, 0.6696, 0.0128], ["N", 0.8393, 0.9992, 0.014], ["N", 0.6638, 0.1662, 0.0145], ["N", 0.839, 0.5004, 0.0144], ["N", 0.004, 0.8359, 0.014], ["N", 0.0005, 0.3318, 0.0152], ["Ga", 0.1664, 0.6679, 0.0538], ["Ga", 0.3314, 0.9983, 0.0537], ["Ga", 0.1672, 0.1677, 0.0546], ["Ga", 0.3323, 0.5014, 0.0551], ["Ga", 0.5018, 0.835, 0.0536], ["Ga", 0.5003, 0.3319, 0.0556], ["Ga", 0.6688, 0.6692, 0.0549], ["Ga", 0.8347, 0.9996, 0.0545], ["Ga", 0.6656, 0.1659, 0.055], ["Ga", 0.8346, 0.4997, 0.0549], ["Ga", 0.0024, 0.8347, 0.0544], ["Ga", 0.9998, 0.3335, 0.0552], ["N", 0.0, 0.5, 0.068], ["N", 0.1667, 0.8333, 0.068], ["N", 0.0, 0.0, 0.068], ["N", 0.1667, 0.3333, 0.068], ["N", 0.3333, 0.6667, 0.068], ["N", 0.3333, 0.1667, 0.068], ["N", 0.5, 0.5, 0.068], ["N", 0.6667, 0.8333, 0.068], ["N", 0.5, 0.0, 0.068], ["N", 0.6667, 0.3333, 0.068], ["N", 0.8333, 0.6667, 0.068], ["N", 0.8333, 0.1667, 0.068], ["Ga", 0.0, 0.5, 0.1091], ["Ga", 0.1667, 0.8333, 0.1091], ["Ga", 0.0, 0.0, 0.1091], ["Ga", 0.1667, 0.3333, 0.1091], ["Ga", 0.3333, 0.6667, 0.1091], ["Ga", 0.3333, 0.1667, 0.1091], ["Ga", 0.5, 0.5, 0.1091], ["Ga", 0.6667, 0.8333, 0.1091], ["Ga", 0.5, 0.0, 0.1091], ["Ga", 0.6667, 0.3333, 0.1091], ["Ga", 0.8333, 0.6667, 0.1091], ["Ga", 0.8333, 0.1667, 0.1091], ["N", 0.1667, 0.6667, 0.1226], ["N", 0.3333, 1.0, 0.1226], ["N", 0.1667, 0.1667, 0.1226], ["N", 0.3333, 0.5, 0.1226], ["N", 0.5, 0.8333, 0.1226], ["N", 0.5, 0.3333, 0.1226], ["N", 0.6667, 0.6667, 0.1226], ["N", 0.8333, 1.0, 0.1226], ["N", 0.6667, 0.1667, 0.1226], ["N", 0.8333, 0.5, 0.1226], ["N", 0.0, 0.8333, 0.1226], ["N", 1.0, 0.3333, 0.1226], ["Ga", 0.1667, 0.6667, 0.1637], ["Ga", 0.3333, 1.0, 0.1637], ["Ga", 0.1667, 0.1667, 0.1637], ["Ga", 0.3333, 0.5, 0.1637], ["Ga", 0.5, 0.8333, 0.1637], ["Ga", 0.5, 0.3333, 0.1637], ["Ga", 0.6667, 0.6667, 0.1637], ["Ga", 0.8333, 1.0, 0.1637], ["Ga", 0.6667, 0.1667, 0.1637], ["Ga", 0.8333, 0.5, 0.1637], ["Ga", 0.0, 0.8333, 0.1637], ["Ga", 1.0, 0.3333, 0.1637], ["N", 0.0, 0.5, 0.1771], ["N", 0.1667, 0.8333, 0.1771], ["N", 0.0, 0.0, 0.1771], ["N", 0.1667, 0.3333, 0.1771], ["N", 0.3333, 0.6667, 0.1771], ["N", 0.3333, 0.1667, 0.1771], ["N", 0.5, 0.5, 0.1771], ["N", 0.6667, 0.8333, 0.1771], ["N", 0.5, 0.0, 0.1771], ["N", 0.6667, 0.3333, 0.1771], ["N", 0.8333, 0.6667, 0.1771], ["N", 0.8333, 0.1667, 0.1771], ["Ga", 0.0, 0.5, 0.2182], ["Ga", 0.1667, 0.8333, 0.2182], ["Ga", 0.0, 0.0, 0.2182], ["Ga", 0.1667, 0.3333, 0.2182], ["Ga", 0.3333, 0.6667, 0.2182], ["Ga", 0.3333, 0.1667, 0.2182], ["Ga", 0.5, 0.5, 0.2182], ["Ga", 0.6667, 0.8333, 0.2182], ["Ga", 0.5, 0.0, 0.2182], ["Ga", 0.6667, 0.3333, 0.2182], ["Ga", 0.8333, 0.6667, 0.2182], ["Ga", 0.8333, 0.1667, 0.2182], ["N", 0.1667, 0.6667, 0.2317], ["N", 0.3333, 1.0, 0.2317], ["N", 0.1667, 0.1667, 0.2317], ["N", 0.3333, 0.5, 0.2317], ["N", 0.5, 0.8333, 0.2317], ["N", 0.5, 0.3333, 0.2317], ["N", 0.6667, 0.6667, 0.2317], ["N", 0.8333, 1.0, 0.2317], ["N", 0.6667, 0.1667, 0.2317], ["N", 0.8333, 0.5, 0.2317], ["N", 0.0, 0.8333, 0.2317], ["N", 1.0, 0.3333, 0.2317], ["H", 0.3333, 1.0, 0.2531], ["H", 0.1667, 0.1667, 0.2531], ["H", 0.3333, 0.5, 0.2531], ["H", 0.5, 0.8333, 0.2531], ["H", 0.6667, 0.6667, 0.2531], ["H", 0.6667, 0.1667, 0.2531], ["H", 0.8333, 0.5, 0.2531], ["H", 0.0, 0.8333, 0.2531], ["H", 1.0, 0.3333, 0.2531], ["Al", 0.8811, 0.5436, 0.818], ["Al", 0.8965, 0.1299, 0.7524], ["O", 0.72, 0.8429, 0.9598], ["Al", 0.2498, 0.9416, 0.891], ["Al", 0.9159, 0.8685, 0.7567], ["O", 0.4142, 0.2849, 0.8514], ["O", 0.3951, 0.8862, 0.7213], ["O", 0.5834, 0.1067, 0.8667], ["O", 0.7394, 0.1192, 0.7396], ["Al", 0.0535, 0.8316, 0.8552], ["N", 0.7378, 0.0104, 0.9024], ["Sm", 0.4233, 0.2157, 0.706], ["O", 0.8266, 0.154, 0.9651], ["N", 0.8327, 0.9899, 0.7883], ["O", 0.9275, 0.8766, 0.8399], ["Al", 0.4273, 0.2431, 0.7705], ["Al", 0.754, 0.7249, 0.8369], ["O", 0.9279, 0.2536, 0.781], ["Al", 0.7626, 0.7238, 0.942], ["Al", 0.1578, 0.3425, 0.8397], ["Al", 0.9951, 0.2876, 0.695], ["O", 0.7687, 0.4541, 0.722], ["O", 0.6766, 0.603, 0.8639], ["O", 0.9892, 0.7705, 0.7417], ["O", 0.5549, 0.2887, 0.9164], ["O", 0.4818, 0.8292, 0.8661], ["O", 0.6031, 0.8245, 0.6275], ["N", 0.3419, 0.5017, 0.8535], ["O", 0.3455, 0.7392, 0.8209], ["Sm", 0.3124, 0.643, 0.7254], ["Al", 0.3373, 0.0083, 0.6402], ["O", 0.4022, 0.18, 0.6264], ["O", 0.1929, 0.18, 0.6967], ["Al", 0.0396, 0.4355, 0.7878], ["Sm", 0.9864, 0.5354, 0.8796], ["Sm", 0.5245, 0.0158, 0.7605], ["N", 0.5557, 0.2326, 0.7477], ["Al", 0.6974, 0.4372, 0.9335], ["Al", 0.0169, 0.0384, 0.6977], ["O", 0.7602, 0.6017, 0.8114], ["Al", 0.8028, 0.1253, 0.8063], ["O", 0.6989, 0.3964, 0.6289], ["O", 0.3722, 0.2087, 0.9634], ["O", 0.5058, 0.4196, 0.7795], ["Al", 0.3308, 0.8514, 0.9427], ["O", 0.2919, 0.2189, 0.7473], ["O", 0.9971, 0.507, 0.6257], ["N", 0.166, 0.8742, 0.6298], ["Al", 0.4223, 0.7734, 0.6482], ["N", 0.9829, 0.6055, 0.6727], ["O", 0.7374, 0.7415, 0.7621], ["Al", 0.9264, 0.5055, 0.7049], ["N", 0.296, 0.614, 0.6306], ["O", 0.0878, 0.4272, 0.8219], ["O", 0.7961, 0.3959, 0.8398], ["O", 0.662, 0.3245, 0.9634], ["Al", 0.2194, 0.2944, 0.7264], ["O", 0.345, 0.0079, 0.6771], ["O", 0.2075, 0.5465, 0.7697], ["Al", 0.6532, 0.9933, 0.6411], ["O", 0.9708, 0.9862, 0.627], ["Sm", 0.4382, 0.9692, 0.833], ["N", 0.0134, 0.4821, 0.9602], ["Al", 0.0633, 0.677, 0.7593], ["Al", 0.9863, 0.6222, 0.946], ["Al", 0.3172, 0.7103, 0.786], ["O", 0.6349, 0.5573, 0.9319], ["O", 0.4653, 0.013, 0.9603], ["O", 0.1346, 0.1701, 0.8256], ["Al", 0.1967, 0.5389, 0.9438], ["O", 0.852, 0.3032, 0.8881], ["Al", 0.2396, 0.4672, 0.8876], ["N", 0.3519, 0.1097, 0.7994], ["O", 0.5571, 0.906, 0.672], ["N", 0.2381, 0.8159, 0.7732], ["O", 0.8659, 0.6882, 0.6279], ["O", 0.1148, 0.4293, 0.6751], ["Sm", 0.725, 0.5263, 0.762], ["O", 0.0451, 0.9379, 0.7859], ["Al", 0.7526, 0.2402, 0.8569], ["O", 0.6236, 0.0681, 0.8034], ["O", 0.5947, 0.1607, 0.6956], ["Sm", 0.1433, 0.8079, 0.6966], ["Al", 0.284, 0.1402, 0.8339], ["Al", 0.7106, 0.2589, 0.7235], ["Al", 0.4834, 0.9836, 0.6922], ["Al", 0.445, 0.6932, 0.8429], ["O", 0.0476, 0.2666, 0.7298], ["N", 0.1673, 0.5571, 0.9077], ["O", 0.4714, 0.9661, 0.6281], ["O", 0.3309, 0.4597, 0.7117], ["O", 0.4731, 0.4624, 0.6249], ["N", 0.2364, 0.9773, 0.8533], ["Al", 0.8317, 0.0002, 0.9322], ["Al", 0.071, 0.913, 0.9366], ["O", 0.2133, 0.0367, 0.9159], ["O", 0.0719, 0.023, 0.9643], ["N", 0.9899, 0.1774, 0.9243], ["N", 0.1445, 0.8039, 0.9541], ["O", 0.0052, 0.6708, 0.8405], ["Al", 0.5286, 0.353, 0.6395], ["Al", 0.1326, 0.5752, 0.6541], ["O", 0.8692, 0.3264, 0.7022], ["O", 0.8581, 0.662, 0.9639], ["O", 0.0766, 0.7899, 0.8913], ["O", 0.0087, 0.8981, 0.6788], ["Al", 0.5011, 0.1845, 0.947], ["Al", 0.5707, 0.9681, 0.889], ["Al", 0.8704, 0.5386, 0.6416], ["O", 0.0935, 0.2993, 0.8745], ["O", 0.9489, 0.1267, 0.6776], ["Al", 0.9801, 0.009, 0.8121], ["O", 0.1329, 0.2761, 0.6285], ["O", 0.3328, 0.7001, 0.9596], ["O", 0.3873, 0.9231, 0.9085], ["Al", 0.9092, 0.179, 0.8896], ["O", 0.3355, 0.4321, 0.9126], ["O", 0.4867, 0.3701, 0.6733], ["Al", 0.9675, 0.1379, 0.6403], ["Al", 0.6532, 0.8054, 0.7857], ["Sm", 0.2115, 0.2262, 0.9325], ["O", 0.9398, 0.0015, 0.7323], ["Sm", 0.51, 0.4389, 0.8884], ["Al", 0.21, 0.9528, 0.7848], ["Sm", 0.5154, 0.4747, 0.823], ["O", 0.8648, 0.5345, 0.919], ["O", 0.1695, 0.3752, 0.9628], ["O", 0.899, 0.8666, 0.9245], ["O", 0.2827, 0.7169, 0.6765], ["Al", 0.0004, 0.8555, 0.6423], ["Sm", 0.3093, 0.4216, 0.6598], ["N", 0.9414, 0.5327, 0.7823], ["N", 0.6016, 0.7257, 0.8209], ["Al", 0.9685, 0.2935, 0.9483], ["N", 0.8112, 0.1379, 0.6292], ["O", 0.8414, 0.1558, 0.8423], ["O", 0.4882, 0.7768, 0.7687], ["O", 0.0853, 0.6088, 0.7257]]}, "definitions": "The barrier for holes is the channel's valence edge less the insulator's, and that for electrons is the insulator's conduction edge less the channel's. By our own rule, the glass's valence edge passes over one filled level for every 20 anions, which in oxides usually puts it 0.2 to 0.7 eV under the highest, and with nitrogen can put it further. Its conduction edge passes over up to as many empty levels that are spread over fewer than ten atoms.", "run_times": ["r²SCAN and HSE06 on the channel's crystal in our DFT code (4 atoms): 11 s on 16 vCPUs (Intel Xeon).", "melt, quench and vibrations of the glass with PET-MAD, 6 runs (118 atoms): 1,243 to 2,029 s each on 4 vCPUs (AMD EPYC, Intel Xeon).", "r²SCAN relaxation of the glass in our DFT code, 6 runs (118 atoms): 107 to 232 s each on 16 vCPUs (AMD EPYC, Intel Xeon).", "levels of the glass in our DFT code, once with HSE06 and twice with dielectric-dependent PBE0, 6 runs (118 atoms): 180 to 576 s each on 16 vCPUs (AMD EPYC, Intel Xeon).", "melt and quench of the insulator on the channel with PET-MAD, 10 runs (306 atoms): 788 to 1,403 s each on 16 vCPUs (AMD EPYC, Intel Xeon).", "r²SCAN relaxation of the stack in our DFT code, 10 runs (396 atoms): 362 to 858 s each on 16 vCPUs (AMD EPYC, Intel Xeon)."]}